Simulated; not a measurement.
{"formula": "C13H21NO2S2", "space_group": "P2_1", "property": "orbital make-up of the electronic states", "method": {"name": "r²SCAN+rVV10, with Löwdin's projections of the states", "program": "our DFT code", "known_error": "In our tests on 61 crystals, our DFT code and VASP agreed within 0.05 eV on a centre and 1 point on a share nine times in ten, but another choice of orbitals often changes a share by 10 to 60% of itself, and typically moves a centre by 0.1 eV, or by 0.3 for an early metal's d and 0.7 for a metal's p."}, "notes": ["Our DFT code projects the states on free atoms' orbitals, made orthogonal by Löwdin's method, and our own script averages over energy, so counts and shares are approximate.", "A shell's centre is the mean energy of the middle 80% of its filled states, over all its element's atoms, and its marks are the means around their 10% and 90% points. Its count includes its share of the bonds, so a formally empty shell has one too.", "What a shell has below the lowest energy that is counted, as in the 2s bands of N, O and F, is left out, so its count can be short.", "Energies are from the valence-band top, and states are counted down to −12 eV. A shell may have gaps between its marks, so its centre is a mean and needn't be a level. Weight in a distant band can pull a mark far out, and the centre too.", "The shares of the highest filled and the lowest empty state are means over any states that are degenerate with them. Those within 0.3 eV can differ, since a flatter band nearby can outweigh that state.", "The rest of the states lies in shells that aren't named, such as most elements' outer s, or in no orbital, as between the atoms.", "The remaining notes are on the crystal's structure and ground state.", "In a crystal of molecules, the gap in r²SCAN+rVV10 was typically 35 to 45% narrower than by G₀W₀ in our tests."], "structure": {"cell": {"a": 7.529, "b": 9.038, "c": 10.824, "beta": 109.84}, "sites": [["C", "2a", 0.0313, -0.0046, 0.1356], ["C", "2a", 0.0548, 0.4906, 0.6291], ["C", "2a", 0.1037, 0.9464, 0.0274], ["C", "2a", 0.1263, 0.0611, 0.3748], ["C", "2a", 0.139, 0.4024, 0.8633], ["C", "2a", 0.1889, 0.9898, 0.2688], ["C", "2a", 0.1808, 0.4233, 0.7375], ["C", "2a", 0.3182, 0, 0.7876], ["C", "2a", 0.3407, 0.3996, 0.589], ["C", "2a", 0.3458, 0.3728, 0.7144], ["C", "2a", 0.3955, 0.7923, 0.662], ["C", "2a", 0.3797, 0.5068, 0.2662], ["C", "2a", 0.4765, 0.9106, 0.7666], ["H", "2a", 0.0087, 0.4572, 0.0685], ["H", "2a", 0.0164, 0.6103, 0.886], ["H", "2a", 0.105, 0.1805, 0.3564], ["H", "2a", 0.1036, 0.2855, 0.8708], ["H", "2a", 0.2192, 0.0203, 0.0275], ["H", "2a", 0.2346, 0.0512, 0.472], ["H", "2a", 0.2287, 0.8743, 0.2945], ["H", "2a", 0.2609, 0.7811, 0.0065], ["H", "2a", 0.2148, 0.9275, 0.8069], ["H", "2a", 0.2462, 0.0624, 0.698], ["H", "2a", 0.3137, 0.0454, 0.2613], ["H", "2a", 0.2622, 0.44, 0.2731], ["H", "2a", 0.3083, 0.7138, 0.6924], ["H", "2a", 0.306, 0.8444, 0.5711], ["H", "2a", 0.3221, 0.5941, 0.1941], ["H", "2a", 0.3705, 0.08, 0.8672], ["H", "2a", 0.3828, 0.5252, 0.9732], ["H", "2a", 0.4457, 0.3732, 0.545], ["H", "2a", 0.4482, 0.5588, 0.362], ["H", "2a", 0.4644, 0.3203, 0.7881], ["H", "2a", 0.5069, 0.7309, 0.6408], ["O", "2a", 0.1683, 0.7977, 0.0502], ["O", "2a", 0.4432, 0.7243, 0.9478], ["N", "2a", 0.3046, 0.4347, 0.98], ["S", "2a", 0.136, 0.4877, 0.4986], ["S", "2a", 0.3985, 0.3018, 0.0833]], "relaxed_in": "r²SCAN+rVV10", "starting_structure": "a measured one from the Crystallography Open Database"}, "values": {"filled_shells": {"C 2p": {"electrons_per_atom": 2.9, "centre_eV": -4.64, "lower_mark_eV": -8.3, "upper_mark_eV": -1.5}, "H 1s": {"electrons_per_atom": 0.7, "centre_eV": -5.02, "lower_mark_eV": -9.2, "upper_mark_eV": -2.3}, "O 2p": {"electrons_per_atom": 4.8, "centre_eV": -3.17, "lower_mark_eV": -7.4, "upper_mark_eV": -0.5}, "N 2p": {"electrons_per_atom": 3.8, "centre_eV": -4.47, "lower_mark_eV": -9.6, "upper_mark_eV": -0.5}, "S 3p": {"electrons_per_atom": 3.2, "centre_eV": -3.77, "lower_mark_eV": -8.0, "upper_mark_eV": -0.6}}, "shares_within_0.3_eV_of_the_valence_band_top_percent": {"C 2p": 75, "N 2p": 7, "H 1s": 6, "O 2p": 5, "S 3p": 4, "the rest": 3}, "shares_within_0.3_eV_of_the_conduction_band_bottom_percent": {"C 2p": 67, "S 3p": 16, "H 1s": 6, "the rest": 10}, "shares_of_the_highest_filled_state_percent": {"C 2p": 81, "N 2p": 8, "H 1s": 6, "O 2p": 2, "S 3p": 1, "the rest": 2}, "shares_of_the_lowest_empty_state_percent": {"C 2p": 65, "S 3p": 15, "H 1s": 8, "the rest": 11}}, "ground_state": {"method": "r²SCAN+rVV10", "program": "our DFT code", "energy_above_hull_meV_per_atom": 146, "magnetic_order": "none"}, "notes_on_the_results": {"notes": ["The remaining notes are on the crystal's structure and ground state.", "Its volume ends 6% smaller than in the measured structure from which it began. The calculation leaves out thermal and zero-point expansion."]}, "run_times": {"this_property": ["Our DFT code, r²SCAN+rVV10 single point with density of states (78 atoms, 36 k-points, 288-point k-mesh for the density of states): 6.4 min on 16 vCPUs (Intel Xeon)."]}}